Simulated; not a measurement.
{"formula": "C4H18Cl3GdN6O8", "space_group": "C2/c", "property": "magnetic ordering temperature, exchange couplings and magnons", "method": {"name": "r²SCAN+rVV10 fit to collinear orders' energies, with a classical Monte Carlo", "program": "The DFT code and UppASD 6.0.2", "known_error": "Our tests had too few crystals with such spins to give its error."}, "notes": ["These values belong to the calculated collinear order, which may well not be the real one, and another order would have others.", "The couplings are from the energies of collinear orders, with the relaxed crystal held. 10 runs were made, in cells of up to 160 atoms. The k-meshes have 6 to 12 points.", "The remaining notes are on the crystal's structure and ground state.", "In a crystal of molecules, the gap in r²SCAN+rVV10 was typically 35 to 45% narrower than by G₀W₀ in our tests.", "r²SCAN+rVV10 can choose the wrong magnetic order, or give one to a crystal that really has none."], "caution": "The crystal's structure or ground state is in some doubt; see the notes after the results.", "values": {"curie_temperature_K": null}, "structure": {"cell": {"a": 7.648, "b": 12.618, "c": 17.46, "beta": 101.63}, "sites": [["Gd", "4e", 0, 0.1142, 0.25], ["C", "8f", 0.0105, 0.0466, 0.9054], ["C", "8f", 0.2049, 0.4942, 0.3391], ["O", "8f", 0.0828, 0.0199, 0.3692], ["O", "8f", 0.1203, 0.2415, 0.1724], ["O", "8f", 0.2435, 0.2017, 0.3353], ["O", "8f", 0.2461, 0.4688, 0.7785], ["N", "8f", 0.0399, 0.4986, 0.3513], ["N", "8f", 0.1043, 0.1115, 0.9585], ["N", "8f", 0.1723, 0.0551, 0.6034], ["H", "8f", 0.0105, 0.4681, 0.401], ["H", "8f", 0.0605, 0.4754, 0.6921], ["H", "8f", 0.047, 0.1754, 0.9792], ["H", "8f", 0.0579, 0.2734, 0.1236], ["H", "8f", 0.1614, 0.263, 0.6854], ["H", "8f", 0.2235, 0.0984, 0.5636], ["H", "8f", 0.2396, 0.11, 0.9669], ["H", "8f", 0.2422, 0.2692, 0.1846], ["H", "8f", 0.2034, 0.3227, 0.6121], ["Cl", "4e", 0, 0.8133, 0.25], ["Cl", "8f", 0.0443, 0.3397, 0.4934]], "relaxed_in": "r²SCAN+rVV10", "starting_structure": "a measured one from the Crystallography Open Database"}, "ground_state": {"method": "r²SCAN+rVV10", "program": "dft", "energy_above_hull_meV_per_atom": 38, "magnetic_order": "ferromagnetic", "kind_of_order_is_decided_in_this_method": false}, "notes_on_the_results": {"notes": ["They are fitted to E = −Σ J e·e over pairs of unit vectors, so a positive J favours parallel spins. There are 3 couplings, out to 9.2 Å, which take in those of longer bonds. The fit misses the energies by 0.00 meV per spin, where those energies span 0.00 meV per spin. The spins are Gd 7.0 μB, by the orders' net moments.", "No coupling reaches 0.01 meV, so its spins are as good as free, and there are no values.", "The remaining notes are on the crystal's structure and ground state.", "The magnetic order is undecided, since the lowest states are too close to rank with confidence. The spins lie 7.4 Å or more apart and hardly couple, so they would be paramagnetic at all but the lowest temperatures."]}, "run_times": {"this_property": ["r²SCAN+rVV10 single point, 10 runs (spin-polarised): from 10 s (80 atoms, 12 k-points) to 98 s (160 atoms, 8 k-points) on 16 vCPUs, summing to 7.2 min."]}}